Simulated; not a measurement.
{"formula": "BaNiTeO6", "space_group": "P312", "property": "infrared spectrum", "method": {"name": "r²SCAN+U (U = 2.4 eV on Ni), from the harmonic vibrations at Γ and the Born charges", "program": "dft", "known_error": "In our tests of r²SCAN on 200 measured infrared and Raman lines of 41 crystals, half of the frequencies were within 1.6% and nine in ten within 7%, soft ones worst, but no intensity was compared with a measurement."}, "notes": ["By symmetry, the optical modes are 3A1, seen in Raman spectra alone; 5A2, seen in infrared spectra alone; and 8E, seen in both Raman and infrared spectra.", "Only a few kinds of bond are examined in naming a mode's motion, so it may also stretch others.", "The lines are at their harmonic, transverse frequencies. Stability away from Γ wasn't calculated. Intensities are areas, averaged over directions and for a mole of the formula as it's written. A relative one has the largest as 100, and is null where symmetry forbids the line. Brackets give the direction of the field that is absorbed. Only the main shares of the kinetic energy are given.", "The values leave out spin–orbit coupling.", "The remaining notes are on the crystal's structure and ground state.", "In a compound of low-spin Fe, Co or Ni without moments, the gap in r²SCAN+U can be too wide as well as too narrow."], "structure": {"cell": {"a": 5.041, "c": 5.86}, "sites": [["Ba", "1a", 0, 0, 0], ["Ni", "1d", "1/3", "2/3", 0.5], ["Te", "1f", "2/3", "1/3", 0.5], ["O", "6l", 0.0077, 0.3851, 0.6831]], "relaxed_in": "r²SCAN+U (U = 2.4 eV on Ni)", "starting_structure": "a calculated one from the Alexandria database"}, "values": {"infrared_active_lines": 13, "strongest_line_cm-1": 517, "its_intensity_km_per_mol": 2517, "total_intensity_km_per_mol": 4620, "highest_polar_longitudinal_frequency_cm-1": 705, "lines": [{"frequency_cm-1": 93, "symmetry": "E (⊥ c)", "relative_intensity": 5, "raman_active": true, "kinetic_energy": "Ba 67%"}, {"frequency_cm-1": 127, "symmetry": "A2 (∥ c)", "relative_intensity": 6, "raman_active": false, "kinetic_energy": "Ba 59%, O 27%"}, {"frequency_cm-1": 219, "symmetry": "A2 (∥ c)", "relative_intensity": 0, "raman_active": false, "kinetic_energy": "Te 49%, O 25%, Ni 20%"}, {"frequency_cm-1": 224, "symmetry": "E (⊥ c)", "relative_intensity": 6, "raman_active": true, "kinetic_energy": "O 98%"}, {"frequency_cm-1": 287, "symmetry": "A2 (∥ c)", "relative_intensity": 2, "raman_active": false, "kinetic_energy": "O 69%, Ni 25%"}, {"frequency_cm-1": 317, "symmetry": "A1", "relative_intensity": null, "raman_active": true, "kinetic_energy": "O 100%"}, {"frequency_cm-1": 325, "symmetry": "E (⊥ c)", "relative_intensity": 19, "raman_active": true, "kinetic_energy": "O 70%, Te 27%"}, {"frequency_cm-1": 373, "symmetry": "E (⊥ c)", "relative_intensity": 6, "raman_active": true, "kinetic_energy": "O 42%, Ni 41%, Te 17%"}, {"frequency_cm-1": 517, "symmetry": "E (⊥ c)", "relative_intensity": 100, "raman_active": true, "kinetic_energy": "O 68%, Ni 31%", "motion": "stretches Ni–O"}, {"frequency_cm-1": 532, "symmetry": "E (⊥ c)", "relative_intensity": 0, "raman_active": true, "kinetic_energy": "O 97%", "motion": "stretches Ni–O"}, {"frequency_cm-1": 587, "symmetry": "A2 (∥ c)", "relative_intensity": 1, "raman_active": false, "kinetic_energy": "O 87%", "motion": "stretches Ni–O"}, {"frequency_cm-1": 588, "symmetry": "E (⊥ c)", "relative_intensity": 9, "raman_active": true, "kinetic_energy": "O 96%", "motion": "stretches Te–O"}, {"frequency_cm-1": 604, "symmetry": "A1", "relative_intensity": null, "raman_active": true, "kinetic_energy": "O 100%", "motion": "stretches Ni–O"}, {"frequency_cm-1": 643, "symmetry": "A2 (∥ c)", "relative_intensity": 21, "raman_active": false, "kinetic_energy": "O 68%, Ni 21%", "motion": "stretches Te–O and Ni–O"}, {"frequency_cm-1": 693, "symmetry": "E (⊥ c)", "relative_intensity": 8, "raman_active": true, "kinetic_energy": "O 94%", "motion": "stretches Te–O"}, {"frequency_cm-1": 696, "symmetry": "A1", "relative_intensity": null, "raman_active": true, "kinetic_energy": "O 100%", "motion": "stretches Te–O"}]}, "ground_state": {"method": "r²SCAN+U", "program": "dft", "energy_above_hull_meV_per_atom": 14, "magnetic_order": "none"}, "notes_on_the_results": {"notes": ["The Born charges, as means over directions and each element's atoms, are 3.04 for Ba, 2.11 for Ni, 4.66 for Te and −1.63 for O. A line's dipole needn't follow from the mean Born charges, since their principal values run from 2.52 to 4.08 for Ba, from 1.18 to 2.58 for Ni, from 1.97 to 6.00 for Te and from −2.59 to −0.79 for O."]}, "run_times": {"this_property": ["r²SCAN+U DFPT Γ-point phonons, permittivity and Born charges with their ground state (9 atoms, 150 k-points, 600-point k-mesh for the field's response in a reduced basis, 1,400-point k-mesh for the sum of the electric susceptibility): 12 min on 4 vCPUs (Intel Xeon 6975P-C)."]}}